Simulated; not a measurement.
{"formula": "B6O", "space_group": "R-3m", "property": "relaxed structure and formation energy", "method": {"name": "r²SCAN", "program": "dft", "known_error": "On alloys and other crystals with few anions or none in our tests, it missed measured formation enthalpies by 0.05 eV per atom and volumes by 1.5% on average."}, "notes": ["A learned potential took the relaxation's first steps, and DFT finished it. No distortion of lower symmetry was looked for, except any that an order of spins or orbitals brings, so the crystal may be unstable against one.", "The hull is built from a list of measured and predicted phases of these elements, in the same method. Most of those were relaxed by a learned potential and then loosely by DFT, which in a few left the potential's cell as it was.", "A label such as B1 counts that element's sites, in the structure's order.", "The formation energy is relative to α-rhombohedral B and O₂ molecules.", "Our list of phases has no other structure of this formula, so none was compared.", "The gap in r²SCAN is typically 20 to 30% too narrow, by our tests."], "structure": {"cell": {"a": 5.372, "c": 12.28}, "sites": [["B", "18h", 0.1104, 0.8896, 0.3875], ["B", "18h", 0.1581, 0.8419, 0.1404], ["O", "6c", 0, 0, 0.122]], "relaxed_in": "r²SCAN", "before_relaxation": {"source": "a measured one from the Crystallography Open Database", "space_group": "R-3m", "cell": {"a": 5.374, "c": 12.331}, "sites": [["B", "18h", 0.1123, 0.8877, 0.3877], ["B", "18h", 0.152, 0.848, 0.138], ["O", "6c", 0, 0, 0.125]]}}, "values": {"formation_energy_eV_per_atom": -0.753, "energy_above_hull_meV_per_atom": 0, "cohesive_energy_eV_per_atom": 6.47, "band_gap_eV": 2.13, "gap_is_direct": true, "least_direct_gap_eV": 2.13, "density_g_per_cm3": 2.62, "volume_Å3_per_atom": 7.31, "magnetic_order": "none", "dimensions_of_bonding": 3, "is_polar": false, "nearest_neighbours_Å": {"B–O": 1.49, "B–B": 1.69}, "neighbours": {"B1": "6 B (1 at 1.69, 4 at 1.78 and 1 at 1.81 Å)", "B2": "1 O at 1.49 Å and 5 B (2 at 1.75, 2 at 1.78 and 1 at 1.81 Å)", "O": "3 B at 1.49 Å"}, "lowest_mixture_of_other_formulas": [{"formula": "B36O5", "space_group": "P-1", "share_of_atoms": 0.956, "formation_energy_eV_per_atom": -0.628, "structure_is_from": "the Materials Project"}, {"formula": "B2O3", "space_group": "P3_121", "share_of_atoms": 0.044, "formation_energy_eV_per_atom": -2.544, "structure_is_from": "the Materials Project"}], "energy_above_that_mixture_meV_per_atom": -41}, "measured": ["Measured at an unlisted temperature: a = 5.374 Å and c = 12.331 Å (AIP Conference Proceedings 231, 201, 1991; COD 1540089). The relaxed volume is 0.5% smaller. In the measured cell, the relaxed fractional coordinates put every atom within 0.07 Å of its measured place.", "The measured bulk modulus is 230 GPa, on a hot-pressed polycrystal (quoted by Zhang et al., Physical Review B, 2011).", "The measured isotropic shear modulus is 207 GPa, by pulse-echo ultrasound, on a polycrystal (Kunka et al., Acta Materialia, 2018).", "The measured isotropic Young's modulus is 484 GPa, by pulse-echo ultrasound, on a polycrystal (Kunka et al., Acta Materialia, 2018).", "The measured hardness is 38 GPa, a Vickers hardness, on a sintered polycrystal (quoted by Chen et al., arXiv:1102.4063, 2011).", "Measured: density 2.65 g/cm³ (B4C type, powder, calculated from cell for B12O2, X-ray density).", "Measured: density 2.64 g/cm³ (B4C type, powder).", "Measured: volume 7.34 Å³/atom (diffraction).", "Measured: volume 7.37 Å³/atom (diffraction)."], "notes_on_the_results": {"notes": ["The relaxed crystal is itself among the listed phases, one from the Materials Project, and the Materials Project or the COD lists a sample in its space group.", "No moments survive from a start with parallel spins.", "The band gap is direct, at the zone-boundary point k = (0, 0, 1.5). Here k is in the reciprocal axes of the conventional cell."]}, "run_times": {"relaxation_and_ground_state": ["r²SCAN single point, 2 runs (14 atoms): 2 s (432 k-points) and 9 s (108 k-points, spin-polarised) on 4 vCPUs.", "r²SCAN relaxation (14 atoms, 108 k-points, 5 steps): 5 s on 4 vCPUs (AMD EPYC).", "r²SCAN single point with band energies, 2 runs (14 atoms, 108 k-points): 2 s (bands at 66 k-points) and 5 s (bands at 3 k-points) on 4 vCPUs.", "Together these used 92 vCPU-seconds."]}}